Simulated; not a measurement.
{"formula": "BiFeO3", "space_group": "R3c", "property": "the elastic constants, and the bulk, shear and Young's moduli, in HSE06+D3", "method": {"name": "small strains in HSE06, starting from the crystal as relaxed in HSE06+D3", "program": "dft", "run_in": "HSE06+D3", "as_run": ["The DFT code strained the relaxed crystal in HSE06+D3. Its stresses aren't corrected for its coarse k-mesh, since r²SCAN may not hold this insulator's state."], "by_quantity": ["bulk modulus: HSE06+D3, Hill's mean"], "in_general": "The crystal is relaxed in HSE06, with D3 dispersion if its ground state is in HSE06+D3 or has layers, chains or molecules, and strained slightly along each independent direction, in its magnetic order. Each cell's atoms are relaxed on a coarse k-mesh, and r²SCAN's change of stress on a fine one corrects for that, except in magnetic, correlated or nearly gapless insulators. The moduli are Hill's means at 0 K. The DFT code relaxes the crystal and each strained cell's atoms, and gives the stresses. Our own scripts combine them and fit the constants."}, "notes": ["The DFT code strained the relaxed crystal in HSE06+D3. Its stresses aren't corrected for its coarse k-mesh, since r²SCAN may not hold this insulator's state."], "caution": "Some of these results are doubtful; see the notes after them.", "structure": {"cell": {"a": 5.533, "c": 13.727}, "sites": [["Bi", "6a", 0, 0, 0], ["Fe", "6a", 0, 0, 0.2219], ["O", "18b", 0.1094, 0.3519, 0.2861]], "relaxed_in": "HSE06+D3", "starting_structure": "a measured one from the Crystallography Open Database"}, "values": {"bulk_modulus_in_HSE06+D3_in_GPa": 120, "shear_modulus_in_HSE06+D3_in_GPa": 48, "Young's_modulus_in_HSE06+D3_in_GPa": 126}, "notes_on_the_results": {"notes": ["Elastic constants in GPa (atoms relaxed under strains of about 1%, x along a and y in the plane of a and b): C₁₁ = 245, C₁₂ = 131, C₁₃ = 53.1, C₃₃ = 164, C₄₄ = 42.3, C₁₄ = 25.9.", "A polycrystal, by Hill's mean: bulk modulus 120 GPa, shear modulus 47.8 GPa, Young's modulus 126 GPa, Poisson's ratio 0.32. The crystal is so anisotropic that the mean is only a rough guide, since Reuss's and Voigt's bounds put the shear modulus between 39.3 and 56.2 GPa."]}, "run_times": {"this_calculation": ["HSE06+D3 relaxation in a fixed cell for the elastic constants, 5 runs (10 atoms, 50 k-points, spin-polarised): from 38 s (3 steps) to 94 s (5 steps) on 16 vCPUs, summing to 4.6 min."]}}